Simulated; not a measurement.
{"formula": "K2Cu2NpSe4", "space_group": "C2/m", "property": "electric field gradients and quadrupole couplings", "method": {"name": "r²SCAN+rVV10", "program": "dft", "known_error": "In our tests on 74 crystals, none a known magnet or with a U, 83 quadrupole couplings lay typically 10% from the measured ones, but small ones can be far off, and in four salts with nearly degenerate d orbitals Fe's Mössbauer splittings were mostly 1.6 to 3 times too large."}, "notes": ["The gradients are for atoms at rest. Vzz is the tensor's principal value of largest size. A coupling is the size of eQVzz/h, for the isotope's tabulated quadrupole moment Q (Stone, IAEA, INDC(NDS)-0833, 2021). A site's number counts its element's sites in the structure's order.", "Spin–orbit coupling is left out, which can move the gradients at and beside Np. In our tests it moved some heavy elements' by next to nothing, and Bi's in Bi₂Se₃ by over half.", "The gradients are those of the magnetic state, whose order, uneven filling of the orbitals or slight distortion can give a site a gradient or an asymmetry that the structure's symmetry forbids. Where it makes a site's atoms differ, the largest is given. An NQR line leaves out the hyperfine field of that order, which would split it.", "The remaining notes are on the crystal's structure and ground state.", "A partly filled 5f shell has several states in r²SCAN, and a calculation can end in one that is up to 0.1 eV per atom above the lowest, with another gap and another ranking of the magnetic orders.", "The ground state's moments on neptunium are the spins alone, without the orbital moments that spin–orbit coupling brings. The real moments on neptunium, and their order, may be quite different, or they may vanish.", "r²SCAN puts the filled 5f levels of neptunium too high and the empty ones too low, so the real gap may be much wider than r²SCAN's.", "r²SCAN+rVV10 can choose the wrong magnetic order, or give one to a crystal that really has none."], "caution": "Some of these results are doubtful; see the notes after them.", "values": {"sites": {"K": {"Vzz_1e21_V_per_m2": -0.83, "asymmetry": 0.16, "isotope": "39K", "quadrupole_coupling_size_MHz": 1.21, "highest_NQR_line_MHz": 0.609}, "Cu": {"Vzz_1e21_V_per_m2": -1.43, "asymmetry": 0.88, "Vzz_axis": "along b", "isotope": "63Cu", "quadrupole_coupling_size_MHz": 7.6, "highest_NQR_line_MHz": 4.26}, "Np": {"Vzz_1e21_V_per_m2": null}, "Se1": {"Vzz_1e21_V_per_m2": -8.9, "asymmetry": 0.33}, "Se2": {"Vzz_1e21_V_per_m2": 8.92, "asymmetry": 0.11}}}, "structure": {"cell": {"a": 14.753, "b": 4.066, "c": 7.793, "beta": 109.86}, "sites": [["K", "4i", 0.1354, 0, 0.5627], ["Cu", "4i", 0.3174, 0, 0.0113], ["Np", "2a", 0, 0, 0], ["Se", "4i", 0.2011, 0, 0.1812], ["Se", "4i", 0.4788, 0, 0.2396]], "relaxed_in": "r²SCAN+rVV10", "starting_structure": "a calculated one from the Alexandria database"}, "ground_state": {"method": "r²SCAN+rVV10", "program": "dft", "energy_above_hull_meV_per_atom": 0, "magnetic_order": "antiferromagnetic", "kind_of_order_is_decided_in_this_method": false}, "notes_on_the_results": {"notes": ["In 10²¹ V/m², Vzz comes out as +3.97 (asymmetry 0.61) at Np. That isn't given as a value, since the f shell may be partly filled, and this calculation can't be relied on for which of its orbitals are filled.", "By Löwdin's projections, Cu's d orbitals hold 9.79 electrons, and dxy + dx²−y² − (dxz + dyz)/2 − dz² is −0.03, with z along the axis of Vzz. These counts move charge from anions to cations, so they compare only between sites with like neighbours, and to about 0.03 electron. A positive imbalance makes Vzz more positive, but uneven p orbitals, which aren't counted, often outweigh it.", "Where the asymmetry is near 1, Vzz's sign and axis say little.", "The remaining notes are on the crystal's structure and ground state.", "The magnetic order is undecided, since the lowest states are too close to rank with confidence.", "The gap depends on the order: in r²SCAN+rVV10 and on the same k-points, another state, with a net moment of 3.0 μB per formula unit, has a gap that is 0.10 eV narrower."]}, "run_times": {"this_property": ["r²SCAN+rVV10 single point with electric field gradients (18 atoms, 100 k-points, spin-polarised): 59 s on 16 vCPUs (AMD EPYC).", "r²SCAN+rVV10 single point (18 atoms, 100 k-points, spin-polarised): 2.5 min on 16 vCPUs (Intel Xeon).", "Together these used 55 vCPU-minutes."]}}